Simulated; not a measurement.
{"formula": "Rb2S2", "space_group": "P-62m", "property": "point defect", "of": {"defect": "As on S's site", "site": ["S", "4h", "1/3", "2/3", 0.1786]}, "method": {"name": "r²SCAN+rVV10 supercell at one k-point, searched from several starting structures in PBEsol, corrected for its size, and set against HSE06's band edges", "program": "VASP 6.6.1, with our DFT code for the band edges and the permittivity, and pydefect 0.10.1 for the correction", "known_error": "Twenty-four acceptors' levels were 0.26 eV from measured ones on average, and mostly too deep; formation energies were 0.5 eV off for Schottky and Frenkel pairs, nearly all in halides, and a like calculation of neutral oxygen vacancies was 0.8 eV off."}, "notes": ["Charges from +1 to −1 were calculated, in a supercell of 48 atoms whose images lie 10.7 Å apart. There, at one mean-value k-point, away from Γ, VASP relaxed eleven defect structures with PBEsol, and then, with r²SCAN+rVV10, the best at each charge that the defect held. A relaxation stops, often at its first step in the second functional, once it is predicted to gain under 4 meV more in the first or 8 meV in the second, and that gain is counted. One that runs out of steps may have up to 50 meV left. The size correction (after Kumagai and Oba) uses a static permittivity of 4.7 to 6.4 by axis. Of two sites it is on the one that is lowest at a charge of −1, by 0.05 eV in PBEsol. Its other charges were started only there, and on another site its levels may differ.", "The remaining notes are on the crystal's structure and ground state.", "The gap in r²SCAN+rVV10 is typically 20 to 30% too narrow, by our tests."], "caution": "Some of these results are doubtful; see the notes after them.", "values": {"host_band_gap_eV": 2.67, "stable_charges": [1, 0, -1], "transition_levels": [{"charges": "+1/0", "above_valence_band_eV": 0.67, "below_conduction_band_eV": 2.01}, {"charges": "0/-1", "above_valence_band_eV": 2.05, "below_conduction_band_eV": 0.62}], "formation_energy_with_fermi_level_at_valence_band_top_eV": {"+1": 1.57, "0": 2.24, "-1": 4.29}, "formation_energy_with_fermi_level_in_mid_gap_eV": 2.24, "growth_for_these_energies": {"favours_the_defect": "most", "chemical_potentials_from_elements_at_0_K_eV": {"As": -1.2, "S": -0.73}, "in_equilibrium_with": ["solid Rb₂S from the Materials Project", "solid Rb₃AsS₃ (structure by analogy)"]}, "unpaired_electrons": {"+1": 2, "0": 1, "-1": 0}, "capture_of_a_carrier": {"charge_before": -1, "captures": "hole", "zero_phonon_line_eV": 2.05, "relaxation_energy_eV": 0.49, "mean_phonon_energy_meV": 28, "huang_rhys_factor": 17.6, "classical_barrier_to_nonradiative_capture_eV": 1.26, "emission_peak_if_radiative_eV": 1.57, "emission_width_at_300_K_eV": 0.39}}, "structure": {"cell": {"a": 8.855, "c": 5.981}, "sites": [["Rb", "3f", 0.3054, 0, 0], ["Rb", "3g", 0.6408, 0, 0.5], ["S", "2e", 0, 0, 0.3228], ["S", "4h", "1/3", "2/3", 0.1786]], "relaxed_in": "r²SCAN+rVV10", "starting_structure": "a calculated one from the Materials Project"}, "ground_state": {"method": "r²SCAN+rVV10", "program": "our DFT code", "energy_above_hull_meV_per_atom": 0, "magnetic_order": "none"}, "notes_on_the_results": {"notes": ["Aligned by the mean electrostatic potential, HSE06's valence-band top lies 0.43 eV below r²SCAN+rVV10's, and its conduction-band bottom 0.40 eV above r²SCAN+rVV10's, whose gap is 1.85 eV with the supercell's settings. Unless it is said below, a deep level stays put while those edges move, so its depth changes by that edge's shift.", "At a charge of −1, it has 1 S at 2.37 Å, where S had 1 S at 2.14 Å. At a charge of 0, with one unpaired electron and 63% of the atoms' spin on one As, it has 1 S at 2.25 Å, where S had 1 S at 2.14 Å. At a charge of +1, with two unpaired electrons and 81% of the atoms' spin on one As and one S, it has 1 S at 2.15 Å, where S had 1 S at 2.14 Å.", "At a charge of −1 the defect can capture a hole from the valence-band top, which frees 2.05 eV. The atoms then move, by 2.7 amu^½ Å in mass-weighted distance, and give 0.49 eV to phonons, so the emission peaks at 1.57 eV. Of that relaxation, 0.24 eV is the correction for the cell's size, mostly for the ions' polarisation beyond it. The motion and its forces are only those within the cell. By the forces that set off that motion, the phonons' mean energy is 28 meV, and so the Huang–Rhys factor is 18. That makes the band 0.27 eV wide at half its height in the cold, and 0.39 eV at 300 K. The two states' parabolas cross 1.3 eV up, which is the classical barrier to capture without light. Any error in HSE06's gap passes into these energies. Stiff modes rule the phonons' mean energy, so the Huang–Rhys factor is a lower bound. The hole is taken from its band's edge, though by this method it first traps itself in this crystal, by 0.39 eV, which would lower the zero-phonon line by as much. In our tests in GaN, this method's emission peaks were 0.15 to 0.9 eV too low.", "By this method, the last electron at a charge of −1 is bound hardly more deeply, if at all, than one that traps itself in the perfect crystal, which gains at least 0.64 eV with its self-interaction avoided. So it may belong or pass to the host, and that charge may not be stable. Each charge's spin was chosen at a k-point that splits degenerate levels, and in PBEsol unless another came close there, so a higher one may be the true one. Only the nearest neighbours are listed, so longer bonds may be left out. HSE06 often makes so wide a gap too narrow, by a few tenths of an eV or, in the widest, by over 2 eV, so levels may lie further from one edge or both than is given, and one just inside the true gap may be missed. The edges' error also passes into the formation energies of charged states, and of those with a shallow or localised carrier.", "Another form of this crystal is 1 meV per atom lower, so this one may be unstable to a distortion that this supercell can't hold."]}, "run_times": {"this_property": ["Our DFT code, r²SCAN single point, 2 runs (12 atoms): 10 s (36 k-points) and 16 s (175 k-points) on 4 vCPUs (AMD EPYC).", "Our DFT code, r²SCAN single point with band energies (12 atoms, 36 k-points, bands at 45 k-points): 9 s on 16 vCPUs (AMD EPYC).", "Our DFT code, r²SCAN single point with band energies, 2 runs (12 atoms, 36 k-points): 13 s (bands at 13 k-points) and 15 s (bands at 11 k-points) on 4 vCPUs (AMD EPYC).", "Our DFT code, HSE06 single point (12 atoms, 36 k-points): 38 s on 16 vCPUs (AMD EPYC).", "Our DFT code, r²SCAN single point with band energies (12 atoms, 80 k-points, bands at 4 k-points): 12 s on 4 vCPUs (AMD EPYC).", "Our DFT code, r²SCAN DFPT Γ-point phonons, permittivity and Born charges with their ground state (12 atoms, 45 k-points, further k-points of its own for the field's response): 40 s on 16 vCPUs (AMD EPYC).", "pydefect, finite-size charge corrections, 11 runs: 2 to 6 s each on 4 vCPUs (AMD EPYC), summing to 39 s.", "Its runs, timed or not, include those on the perfect crystal, and any on an element, but not those behind its hull of competing phases."]}}